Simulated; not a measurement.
{"formula": "ScCu5", "space_group": "P6/mmm", "property": "orbital make-up of the electronic states", "method": {"name": "r²SCAN, with Löwdin's projections of the states", "program": "our DFT code", "known_error": "In our tests on 61 crystals, our DFT code and VASP agreed within 0.05 eV on a centre and 1 point on a share nine times in ten, but another choice of orbitals often changes a share by 10 to 60% of itself, and typically moves a centre by 0.1 eV, or by 0.3 for an early metal's d and 0.7 for a metal's p."}, "notes": ["Our DFT code projects the states on free atoms' orbitals, made orthogonal by Löwdin's method, and our own script averages over energy, so counts and shares are approximate.", "A shell's centre is the mean energy of the middle 80% of its filled states, over all its element's atoms, and its marks are the means around their 10% and 90% points. Its count includes its share of the bonds, so a formally empty shell has one too.", "Energies are from the Fermi level, and states are counted down to −12 eV, or −17 for Sc 3d. A shell may have gaps between its marks, so its centre is a mean and needn't be a level. Weight in a distant band can pull a mark far out, and the centre too.", "Densities of states are of both spins, and are converged to about 5%, except beside narrow peaks and in dips. Those at the Fermi level are averaged over about 0.1 eV, so beside a steep edge they take in its tail.", "The d shell of Sc is wide enough to take in part of the neighbours' states, so its weight in the filled states and at the Fermi level can be too high."], "caution": "Some of these results are doubtful; see the notes after them.", "structure": {"cell": {"a": 4.842, "c": 4.039}, "sites": [["Sc", "1a", 0, 0, 0], ["Cu", "2c", "1/3", "2/3", 0], ["Cu", "3g", 0.5, 0, 0.5]], "relaxed_in": "r²SCAN", "starting_structure": "a calculated one from the Alexandria database"}, "values": {"filled_shells": {"Sc 3d": {"electrons_per_atom": 1.8, "centre_eV": -2.35, "lower_mark_eV": -5.3, "upper_mark_eV": -0.2}, "Cu 3d": {"electrons_per_atom": 9.8, "centre_eV": -3.27, "lower_mark_eV": -4.6, "upper_mark_eV": -2.1}}, "states_at_the_fermi_level_per_eV_per_atom": 0.51, "mean_states_per_eV_per_atom_in_ranges_from_the_fermi_level": {"−1.5 to 0 eV": 0.4, "−0.3 to 0 eV": 0.48, "0 to 0.3 eV": 0.59, "0 to 1.5 eV": 0.57}, "shares_at_the_fermi_level_percent": {"Sc 3d": 31, "Cu 3d": 23, "the rest": 46}, "states_at_the_fermi_level_per_eV_per_atom_of_its_element": {"Sc 3d": 0.94, "Cu 3d": 0.14}}, "ground_state": {"method": "r²SCAN", "program": "our DFT code", "energy_above_hull_meV_per_atom": 33, "magnetic_order": "none"}, "notes_on_the_results": {"notes": ["Within 1.5 eV of the Fermi level the density of states, per eV and atom and averaged over about 0.1 eV, is highest (0.85) at the upper end of that range. Within 1.5 eV of the Fermi level it is lowest (0.32) at −1.00 eV.", "The rest of the states lies in shells that aren't named, such as most elements' outer s, or in no orbital, as between the atoms. At the Fermi level it is so large that the named shells are a poor description. Most metals' empty p shells aren't projected on, so their neighbours' counts and shares take in part of that weight.", "The remaining notes are on the crystal's structure and ground state.", "The crystal lies 33 meV per atom above another structure of this formula, one built by analogy with a form of LuCu₅, in space group F-43m."]}, "run_times": {"this_property": ["Our DFT code, r²SCAN single point with density of states (6 atoms, 9×9×9 k-mesh, 16×16×16 k-mesh for the density of states): 70 s on 4 vCPUs (Intel Xeon)."]}}